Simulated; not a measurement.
{"title": "Diffusion of Sn through hexagonal MoC, by Mo vacancies", "series": ["Guests in hexagonal MoC, on the Mo site", "Sn in conducting carbides, on a metal's site"], "method": "Plane-wave PAW DFT in our DFT code, in a neutral periodic cell of the ideal crystal, of fixed size, at 0 K, with no zero-point energy or spin–orbit coupling. The learned potential PET-OMat-S 1.0 proposed starting structures, and gives none of the values. r²SCAN relaxed them with quicker settings: a 2×2×2 k-mesh, a smearing of 0.2 eV, coarser grids, larger cores for a host's late metals, and plane waves that fade out around 390 eV. r²SCAN's energies are single points at those structures, on a 6×6×6 mesh (interpolated from a coarser one) with that cutoff at 450 eV and a search for lower electronic and magnetic states, and are extrapolated from a smearing of 0.1 eV to none. PBEsol, RPBE and optB86b-vdW gave single points on the coarse mesh, with spin only where r²SCAN has moments and with those structures stretched to each one's own lattice, and take r²SCAN's correction for the mesh.", "search": "The potential found 31 forms and tried 141 paths between them. r²SCAN then made 21 relaxations, screened the saddles that could matter by single points, and made 15 climbing-image elastic bands, from bent starts. No saddle's vibrations were calculated. The search allows one vacancy, within 5.1 Å of the guest, and at most one host atom on a wrong site, so it leaves out clusters of vacancies. This is diffusion through the perfect lattice, while in a real film grain boundaries are often much faster.", "definitions": "The migration barrier is the highest saddle of the lowest path found on which the guest can travel without end, over the defect's lowest form. The pair has to travel as a whole, so the vacancy must also get round the guest, or leave it and come back. A binding energy is positive where the two attract. The activation energies are the highest saddle over the lone guest on its site, with and without the cost of making the vacancy, and hold at low temperature while few guests are paired. But where a vacancy costs less than the binding energy, most guests on these sites are paired in equilibrium, so the one with equilibrium vacancies counts from the pair, and equals the migration barrier. Clusters aren't allowed for. A guest that prefers another sort of site has to pay that difference too. A removed host atom goes to a reservoir at either of two limits. Each is where the host meets that pure element (body-centred cubic Mo; diamond) or, if that comes first, where the other element's vacancies cost nothing. Each method has its own limits, which are named as in r²SCAN. These are outer bounds, which ignore antisites, the host's other compounds and any that the guest would form. A relaxation volume is by how much the defect would swell the crystal at a fixed shape (which the bulk modulus also assumes), and directions are on the conventional cell's three axes.", "known_errors": "Against measurements, the main method's activation energies with equilibrium vacancies, taken at a pure element's chemical potential or midway between the two and not at these records' narrower limits, were 51% off on average (2.25 eV, and at worst 101% too high, for Mo in MoSi₂) for 10 cases in TiC, ZrC, NbC, NiAl, MoSi₂, TiSi₂, CoSi₂ and TiN, and 9 were too high. That misses our mark for the values. The other functionals erred alike. The cell's size and the search's limits explain a part. The rest, which wasn't tested, is probably that real samples are off stoichiometry, and diffuse by clusters of defects or along boundaries. So diffusion in a real film may be many decades faster. The barrier wasn't checked apart from the other terms. In tests, a final mesh 1.6 times as dense moved 9 barriers by 0.01 eV on average (0.4% of their size, and 0.03 eV at most), and 21 vacancies' formation energies by 0.03 eV on average (1.4% of their size, and 0.13 eV at most). Cells of twice the size moved 14 barriers by 0.09 eV on average (3.0% of their size, and 0.39 eV at most), and 12 vacancies' formation energies by 0.07 eV on average (2.3% of their size, and 0.29 eV at most). VASP in our DFT code's place moved 7 barriers by 0.01 eV on average (0.3% of their size, and 0.02 eV at most), and 4 vacancies' formation energies by 0.01 eV on average (0.3% of their size, and 0.02 eV at most). The search can miss a lower path or form. Of 53 routes that a test searched again, twice as hard and with other potentials, 4 ended with a saddle or a resting form over 0.1 eV lower, and 2 with one that much higher, by up to 23% of the barrier. Binding energies are less sure in proportion. The denser mesh moved 7 of them by 0.03 eV on average (9% of their size, and 0.06 eV at most), and the larger cells moved 10 by 0.04 eV (10%, and 0.14 eV at most).", "doubts": ["Some of these results are doubtful; see the notes after them."], "host": {"name": "hexagonal MoC", "structure": "WC type", "space_group": "P-6m2 (187)", "r²SCAN lattice constants, Å": [2.912, 2.912, 2.817], "r²SCAN bulk modulus, GPa": 365, "supercell": "128 sites, at least 11.27 Å from their images", "formation energy, eV per atom": {"r²SCAN": -0.21, "PBEsol": -0.23, "RPBE": -0.18, "optB86b-vdW": -0.23}, "r²SCAN mean Bader charges, e": {"Mo": 1.34, "C": -1.34}, "r²SCAN chemical potentials, in eV from the pure elements'": {"Mo-rich": {"Mo": 0.0, "C": -0.43}, "C-rich": {"Mo": -0.43, "C": 0.0}}}, "values": {"migration barrier, eV": {"r²SCAN": 3.57, "PBEsol": 4.08, "RPBE": 3.61, "optB86b-vdW": 3.78}, "vacancy's formation energy, eV": {"against pure Mo": {"r²SCAN": 5.99, "PBEsol": 6.28, "RPBE": 5.59, "optB86b-vdW": 6.09}, "Mo-rich": {"r²SCAN": 5.99, "PBEsol": 6.28, "RPBE": 5.59, "optB86b-vdW": 6.09}, "C-rich": {"r²SCAN": 5.56, "PBEsol": 5.83, "RPBE": 5.22, "optB86b-vdW": 5.64}}, "activation energy with equilibrium vacancies, eV": {"Mo-rich": {"r²SCAN": 8.58, "PBEsol": 9.08, "RPBE": 8.14, "optB86b-vdW": 8.78}, "C-rich": {"r²SCAN": 8.15, "PBEsol": 8.63, "RPBE": 7.78, "optB86b-vdW": 8.33}}, "binding energy of the lowest pair, eV": {"r²SCAN": 0.98, "PBEsol": 1.29, "RPBE": 1.05, "optB86b-vdW": 1.09}, "activation energy at a fixed concentration of vacancies, eV": {"r²SCAN": 2.58, "PBEsol": 2.8, "RPBE": 2.56, "optB86b-vdW": 2.69}, "r²SCAN binding energy of a pair 5.04 Å apart, partly with the quicker settings, eV": -0.02, "the path's highest hop that moves the guest": {"in which": "the guest moves 2.82 Å", "its top over the lowest pair, eV": {"r²SCAN": 1.54, "PBEsol": 1.96, "RPBE": 1.6, "optB86b-vdW": 1.69}}, "directions": "That barrier is for travel within the (0 0 1) plane or any equivalent. A vacancy that goes further than 5.1 Å from the guest wasn't tried, and might open more directions at that barrier.", "migration barrier in all three dimensions (an upper bound), eV": {"r²SCAN": 3.79, "PBEsol": 4.22, "RPBE": 3.67, "optB86b-vdW": 3.94}, "agreement": "r²SCAN, PBEsol, RPBE and optB86b-vdW put the migration barrier from 3.57 to 4.08 eV, a spread of 14% of r²SCAN's value."}, "rates": {"about": "Each is log₁₀ of a rate in s⁻¹, as ν exp(−E/kT) with that functional's energy. ν is 4.5 THz, the frequency in a sine-shaped well of the limiting hop's r²SCAN height, length and mass. That leaves out the entropy and the number of equivalent hops, which can add two or more decades, and an error of 0.1 eV is 0.75 decades at 400 °C.", "one pair's passages over the highest saddle": {"100 °C": {"r²SCAN": -35.5, "PBEsol": -42.5, "RPBE": -36.1, "optB86b-vdW": -38.5}, "400 °C": {"r²SCAN": -14.1, "PBEsol": -17.9, "RPBE": -14.4, "optB86b-vdW": -15.7}, "800 °C": {"r²SCAN": -4.1, "PBEsol": -6.5, "RPBE": -4.3, "optB86b-vdW": -5.1}}}, "the lowest form, in r²SCAN": {"form": "The guest is on a site of Mo, 0.08 Å from its centre. Empty or shared sites: C (2.1 Å from the guest), C (2.1 Å from the guest), Mo (2.9 Å from the guest). An atom of C (3.2 Å from the guest) lies off the sites, 1.5 Å from an atom of C. An atom of C (3.6 Å from the guest) lies off the sites, 1.52 Å from an atom of C.", "guest's nearest atoms' distances, Å": {"C": [2.32, 2.33, 2.35, 2.36], "Mo": [2.77, 2.82, 2.84, 2.91, 2.94, 2.99, 3.0]}, "guest's Bader charge, e": 0.85, "guest's Bader volume, Å³": 16.3, "guest's moment, μB": 0.0, "relaxation volume, Å³": 0.4, "atoms around the guest (x y z from it, Å)": "C -1.58 -0.87 -1.45; C -0.08 1.79 -1.48; C -0.09 1.80 1.51; C -1.61 -0.86 1.50; Mo 2.77 -0.14 0.05; Mo -0.07 0.03 -2.82; Mo -0.09 0.05 2.84; Mo 1.39 2.55 0.02; Mo -1.53 -2.51 0.05; Mo -1.54 2.56 0.01; Mo -3.00 0.02 0.02; C 2.08 -2.32 0.50"}, "the highest saddle, in r²SCAN": {"on a hop in which": "an atom of Mo moves 2.83 Å", "that atom's nearest atoms' distances, Å": {"C": [1.96, 1.96, 2.41, 2.42, 2.47, 2.48], "Mo": [2.45]}, "guest's nearest atoms' distances, Å": {"C": [2.27, 2.27, 2.34, 2.34, 2.36, 2.36], "Mo": [2.82, 2.82, 2.83, 2.95]}, "guest's Bader charge, e": 1.47, "guest's Bader volume, Å³": 12.4, "guest's moment, μB": 0.0, "relaxation volume, Å³": 5.4, "atoms around the guest (x y z from it, Å)": "C -1.48 -0.75 1.54; C -1.48 -0.75 -1.54; C 0.06 1.81 1.49; C 0.06 1.81 -1.49; C 1.64 -0.86 -1.46; C 1.64 -0.86 1.46; Mo 0.08 0.04 2.82; Mo 0.07 0.04 -2.82; Mo -2.83 0.03 0.00; Mo -1.41 2.58 0.00; Mo 1.50 2.54 0.00; Mo 1.60 -2.49 0.00; Mo 3.04 0.05 0.00"}, "path": {"about": "Energies here are r²SCAN's with the quicker settings, over form A, which is the lowest with the final ones. These hops can be repeated without end, and each round advances the guest by 2.52 Å along [1 -1 0] on average.", "forms": {"A": {"energy, eV": 0.0, "form": "The guest is on a site of Mo, 0.08 Å from its centre. Empty or shared sites: C (2.1 Å from the guest), C (2.1 Å from the guest), Mo (2.9 Å from the guest). An atom of C (3.2 Å from the guest) lies off the sites, 1.5 Å from an atom of C. An atom of C (3.6 Å from the guest) lies off the sites, 1.52 Å from an atom of C."}, "B": {"energy, eV": 0.84, "form": "The guest is on a site of Mo, 0.11 Å from its centre. Empty or shared sites: C (2.1 Å from the guest), Mo (2.8 Å from the guest). An atom of C (3.4 Å from the guest) lies off the sites, 1.44 Å from an atom of C."}, "C": {"energy, eV": 0.46, "form": "The guest is on a site of Mo, 0.07 Å from its centre. Empty site: Mo (2.9 Å from the guest)."}, "D": {"energy, eV": 1.01, "form": "The guest is on a site of Mo, 0.0 Å from its centre. Empty site: Mo (5.0 Å from the guest)."}}, "hops": [{"from": "A", "to": "B", "in which": "an atom of C moves 1.89 Å and an atom of C moves 1.81 Å", "top, eV": 2.56}, {"from": "B", "to": "C", "in which": "an atom of C moves 1.56 Å", "top, eV": 1.57}, {"from": "C", "to": "D", "in which": "an atom of Mo moves 2.83 Å", "top, eV": 3.63}, {"from": "D", "to": "C", "in which": "an atom of Mo moves 2.83 Å", "top, eV": 3.63}, {"from": "C", "to": "C", "in which": "an atom of Mo moves 2.86 Å", "top, eV": 3.29}, {"from": "C", "to": "C", "in which": "the guest moves 2.82 Å", "top, eV": 1.59}, {"from": "C", "to": "B", "in which": "an atom of C moves 1.56 Å", "top, eV": 1.57}, {"from": "B", "to": "A", "in which": "an atom of C moves 1.89 Å and an atom of C moves 1.81 Å", "top, eV": 2.56}]}, "notes_on_the_results": {"doubts": ["The host's atoms are arranged otherwise in the lowest pair than round the lone vacancy. The other methods take r²SCAN's choice for each, which may itself make their binding energies differ."]}, "run_times": ["r²SCAN relaxation of the perfect supercell, in our DFT code (128 atoms): 54 s on 16 vCPUs (AMD EPYC).", "r²SCAN single points at the full cutoff, on the fine mesh with a search for lower electronic states, and on the coarse mesh, in our DFT code, 2 runs (127 to 128 atoms): 450 to 935 s each on 16 vCPUs (AMD EPYC, Intel Xeon).", "single points in PBEsol, RPBE, optB86b-vdW, in our DFT code, 2 runs (127 to 128 atoms): 96 to 112 s each on 8 vCPUs (AMD EPYC).", "relaxations of a reference crystal or molecule in each functional, in our DFT code, 8 runs (1 to 8 atoms): 5 to 54 s each on 8 vCPUs (AMD EPYC).", "a search for forms and paths with the learned potential PET-OMat-S 1.0, which only proposes structures (127 atoms): 1,229 s on 8 vCPUs (Intel Xeon).", "a stretch of the search for the lowest path, which is many r²SCAN relaxations and elastic bands, in our DFT code (127 atoms): 497 s on one H100.", "r²SCAN single points at the full cutoff, on the fine mesh with a search for lower electronic states, and on the coarse mesh, in our DFT code, 6 runs (127 to 128 atoms): 29 to 47 s each on one H100.", "single points in PBEsol, RPBE, optB86b-vdW, in our DFT code, 2 runs (127 to 128 atoms): 13 to 26 s each on one H100.", "a search for single sites' forms with the learned potential PET-OMat-S 1.0, which only proposes structures, 2 runs (127 to 128 atoms): 70 to 419 s each on 4 vCPUs (AMD EPYC).", "r²SCAN relaxations of one site, in our DFT code, 2 runs (127 to 128 atoms): 86 to 503 s each on 8 vCPUs (AMD EPYC, AMD EPYC 9755)."]}